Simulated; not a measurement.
{"formula": "Sr2HfSnO6", "space_group": "P2_1/c", "property": "electronic permittivity and Born charges", "method": {"name": "HSE06 perturbation theory, with the ions held, on the structure from r²SCAN", "program": "dft", "known_error": "In our tests of HSE06 on 19 crystals without moments, the electronic permittivity was typically 2% from the measured one, and at worst 35% too low."}, "notes": ["The indices and the reflectance, at normal incidence, hold well below the gap and above the vibrations, and the polarisability is by Clausius and Mossotti's relation. A single permittivity is a mean over directions, and the single index and the reflectance follow from the mean electronic permittivity. The principal indices are listed lowest first, and the birefringence is their spread.", "Tensors have x along a and y in the plane of a and b, and a Born tensor is that of the atom at its site's listed position, with a row for each direction of the field. An element's sites are numbered in the structure's order.", "The structure's stability wasn't tested in HSE06.", "The values leave out spin–orbit coupling.", "The remaining notes are on the crystal's structure and ground state.", "The gap in r²SCAN is typically 20 to 30% too narrow, by our tests."], "caution": "The crystal's structure or ground state is in some doubt; see the notes after the results.", "values": {"electronic_permittivity": 3.77, "refractive_index": 1.94, "principal_refractive_indices": [1.94, 1.94, 1.948], "birefringence": 0.008, "reflectance_below_the_gap": 0.103, "electronic_polarisability_Å3_per_formula_unit": 15.4, "electronic_permittivity_tensor": [[3.79, 0, 0], [0, 3.76, 0], [0, 0, 3.76]], "born_charges_e": [{"site": "Sr", "mean": 2.51, "tensor": [[2.56, -0.1, 0.02], [-0.1, 2.49, -0.01], [-0.01, -0.02, 2.48]]}, {"site": "Hf", "mean": 5.29, "tensor": [[5.32, -0.19, 0.31], [0.12, 5.25, 0.06], [-0.21, 0.07, 5.29]]}, {"site": "Sn", "mean": 4.53, "tensor": [[4.53, -0.16, -0.26], [0.12, 4.53, -0.03], [0.2, -0.06, 4.53]]}, {"site": "O1", "mean": -2.47, "tensor": [[-1.95, -0.02, 0.11], [-0.06, -1.81, -0.03], [0.15, -0.04, -3.66]]}, {"site": "O2", "mean": -2.47, "tensor": [[-2.68, 0.9, -0.09], [0.89, -2.88, 0.13], [-0.07, 0.09, -1.87]]}, {"site": "O3", "mean": -2.47, "tensor": [[-2.85, -0.86, -0.07], [-0.91, -2.69, -0.05], [-0.06, -0.01, -1.87]]}]}, "structure": {"cell": {"a": 5.745, "b": 5.762, "c": 9.949, "beta": 125.24}, "sites": [["Sr", "4e", 0.2556, 0.0246, 0.7504], ["Hf", "2a", 0, 0, 0], ["Sn", "2d", 0.5, 0, 0.5], ["O", "4e", 0.1854, 0.0128, 0.2508], ["O", "4e", 0.2549, 0.7189, 0.0346], ["O", "4e", 0.3156, 0.2202, 0.0341]], "relaxed_in": "r²SCAN", "starting_structure": "a calculated one from the Alexandria database"}, "ground_state": {"method": "r²SCAN", "program": "dft", "energy_above_hull_meV_per_atom": 0, "magnetic_order": "none"}, "notes_on_the_results": {"notes": ["The remaining notes are on the crystal's structure and ground state.", "Learned potentials relaxed some other structures of this formula and put them higher, and DFT didn't calculate them, so one may still be lower."]}, "run_times": {"this_property": ["HSE06 single point (20 atoms, 8 k-points): 8 s on 16 vCPUs (AMD EPYC).", "HSE06 DFPT permittivity and Born charges with their ground state (20 atoms, 8 k-points, further k-points of its own for the field's response): 6.6 min on 16 vCPUs (Intel Xeon).", "Together these used 1.8 vCPU-hours."]}}